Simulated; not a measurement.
{"formula": "C6H14N8NiO2", "space_group": "P2_1/c", "property": "Bader charges", "method": {"name": "r²SCAN+rVV10, with Bader's analysis of the density", "program": "our DFT code", "known_error": "In our tests on over 100 crystals, our DFT code's and VASP's mean charges of an element differed by 0.01 e in the median, and by about 0.3 e at most, in perchlorates, where our DFT code's match a calculation with all the electrons."}, "notes": ["Sites are numbered by element in the order of the structure's list, and are given only where an element's atoms differ by 0.05 e or more.", "A Bader charge is not an oxidation state: in a salt it's usually smaller, and in an alloy it also counts how the atoms share the space.", "Our own script averages the atoms' charges, and gives any maximum of the density on a bond between two like atoms of a non-metal or metalloid to those atoms."], "caution": "The crystal's structure or ground state is in some doubt; see the notes after the results.", "values": {"mean_charges_e": {"Ni": 0.98, "C": 0.76, "O": -0.56, "N": -0.76, "H": 0.12}, "charges_of_unlike_sites_e": {"C1": 0.31, "C2": 0.34, "C3": 1.63, "N1": 0.14, "N2": -1.28, "N3": -1.28, "N4": -0.6, "H1": 0.04, "H2": 0.07, "H3": 0.07, "H4": 0.08, "H5": 0.46, "H6": 0.04, "H7": 0.06}, "mean_basin_volumes_Å3": {"Ni": 11.7, "C": 7.8, "O": 14.8, "N": 12.1, "H": 5.7}}, "structure": {"cell": {"a": 5.458, "b": 6.601, "c": 14.789, "beta": 97.27}, "sites": [["Ni", "2a", 0, 0, 0], ["C", "4e", 0.1912, 0.0503, 0.7929], ["C", "4e", 0.327, 0.1213, 0.3592], ["C", "4e", 0.4236, 0.5772, 0.6029], ["O", "4e", 0.1464, 0.1266, 0.5666], ["N", "4e", 0.1986, 0.1907, 0.0658], ["N", "4e", 0.2409, 0.672, 0.5534], ["N", "4e", 0.3679, 0.1619, 0.8563], ["N", "4e", 0.4026, 0.1312, 0.1134], ["H", "4e", 0.0059, 0.0984, 0.8037], ["H", "4e", 0.1323, 0.0939, 0.3643], ["H", "4e", 0.2196, 0.0836, 0.7224], ["H", "4e", 0.2109, 0.6114, 0.3056], ["H", "4e", 0.2443, 0.6753, 0.0464], ["H", "4e", 0.377, 0.0485, 0.2975], ["H", "4e", 0.4348, 0.0521, 0.4179]], "relaxed_in": "r²SCAN+rVV10", "starting_structure": "a measured one from the Crystallography Open Database"}, "ground_state": {"method": "r²SCAN+rVV10", "program": "our DFT code", "energy_above_hull_meV_per_atom": 271, "magnetic_order": "none"}, "notes_on_the_results": {"notes": ["The remaining notes are on the crystal's structure and ground state.", "Its volume ends 5% smaller than in the measured structure from which it began. The calculation leaves out thermal and zero-point expansion.", "In our tests on crystals of molecules, so narrow a gap in r²SCAN+rVV10 was typically 40 to 50% narrower than HSE06's."]}, "run_times": {"this_property": ["Our DFT code, r²SCAN+rVV10 single point with Bader charges (62 atoms, 72 k-points): 31 s on 16 vCPUs (Intel Xeon)."]}}